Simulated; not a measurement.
{"formula": "InCr3VTe8", "space_group": "R3m", "property": "lattice thermal conductivity", "of": {"temperature_K": 300}, "method": {"name": "harmonic phonons by finite displacements in r²SCAN+rVV10", "program": "Our DFT code for the forces and phonopy 4.13 for the interpolation, with our own scripts for the force constants and sums", "known_error": "In our tests of r²SCAN, 11 of 136 crystals with a measured structure had an imaginary mode, and in 7 crystals whose lowest mode was at 20i to 73i cm⁻¹, VASP's lay within 9 cm⁻¹ of it."}, "notes": ["The electrons are smeared by 0.15 eV, which weakens any anomaly that comes from the Fermi surface.", "The k-points can move a metal's low modes far: in our tests a denser mesh raised one by half in one metal, and made a large imaginary one real in another.", "Wavevectors q are in the reciprocal axes of the conventional cell.", "The values leave out spin–orbit coupling.", "The remaining notes are on the crystal's structure and ground state.", "r²SCAN+rVV10 can give a metal moments that are too large, or that the real one lacks, and can choose the wrong order."], "caution": "Some of these results are doubtful; see the notes after them.", "values": {"conductivity_W_per_m_K": null}, "structure": {"cell": {"a": 8.056, "c": 19.456}, "sites": [["In", "3a", 0, 0, 0], ["Cr", "9b", 0.1568, 0.8432, 0.4574], ["V", "3a", 0, 0, 0.6044], ["Te", "3a", 0, 0, 0.3756], ["Te", "3a", 0, 0, 0.8585], ["Te", "9b", 0.1447, 0.8553, 0.7078], ["Te", "9b", 0.1675, 0.8325, 0.2014]], "relaxed_in": "r²SCAN+rVV10", "starting_structure": "a calculated one, made by putting other elements into a structure from the Materials Project or the Crystallography Open Database and relaxing it with the learned potential PET-OMat"}, "ground_state": {"method": "r²SCAN+rVV10", "program": "our DFT code", "energy_above_hull_meV_per_atom": 33, "magnetic_order": "ferromagnetic"}, "notes_on_the_results": {"notes": ["No conductivity was calculated, since the Boltzmann equation needs every phonon to be real.", "The imaginary modes weren't calculated again with more k-points, although too few can make one where the bands are steep.", "There are imaginary modes at 1 of the 4 wavevectors that were calculated. The lowest calculated mode is 41i cm⁻¹ at q = (1/2, 0, 1/2). It has 60% of its kinetic energy on Te, 27% on V and 10% on Cr, and moves the atoms mostly perpendicular to c. V moves furthest. So in r²SCAN the crystal would distort at 0 K, but that functional can invent such a mode in a magnetic metal. In our test it gave a stable ferromagnet (hcp Co) a mode of about 250i cm⁻¹ in two codes, where PBEsol has a real one at 266 cm⁻¹.", "The remaining notes are on the crystal's structure and ground state.", "The V ions lie on a symmetry axis and, by a rough count from the net moment, may have their d level partly filled, and no run started from a Jahn–Teller distortion that alternates from ion to ion. So r²SCAN+rVV10 could have missed a gap that needs such a distortion, or an order of the orbitals or charges."]}, "run_times": {"this_property": ["Our DFT code, r²SCAN+rVV10 single point, 77 runs (spin-polarised): from 36 s (13 atoms, 128 k-points) to 3.6 min (26 atoms, 64 k-points) on 16 vCPUs (AMD EPYC), summing to 2.6 h.", "phonopy, phonon spectrum and thermal properties from given force constants (13 atoms): 3 s on 4 vCPUs (AMD EPYC).", "phonopy, phonon density of states from given force constants (13 atoms): 3 s on 4 vCPUs (AMD EPYC).", "Together these used 41 vCPU-hours."]}}